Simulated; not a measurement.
{"formula": "YMg2Pt3", "space_group": "P4/mmm", "property": "electric field gradients and quadrupole couplings", "method": {"name": "r²SCAN", "program": "dft", "known_error": "These runs use's own PAW data, which differ from the ground state's."}, "notes": ["The gradients are for atoms at rest. Vzz is the tensor's principal value of largest size. A coupling is the size of eQVzz/h, for the isotope's tabulated quadrupole moment Q (Stone, IAEA, INDC(NDS)-0833, 2021). A site's number counts its element's sites in the structure's order.", "Spin–orbit coupling is left out, which can move the gradients at and beside Pt. In our tests it moved some heavy elements' by next to nothing, and Bi's in Bi₂Se₃ by over half."], "caution": "Some of these results are doubtful; see the notes after them.", "structure": {"cell": {"a": 3.393, "c": 9.152}, "sites": [["Y", "1a", 0, 0, 0], ["Mg", "2g", 0, 0, 0.3457], ["Pt", "1d", 0.5, 0.5, 0.5], ["Pt", "2h", 0.5, 0.5, 0.1855]], "relaxed_in": "r²SCAN", "starting_structure": "a calculated one from the Alexandria database"}, "values": {"sites": {"Y": {"Vzz_1e21_V_per_m2": 2.26, "asymmetry": 0.0}, "Mg": {"Vzz_1e21_V_per_m2": 0.55, "asymmetry": 0.0, "isotope": "25Mg", "quadrupole_coupling_size_MHz": 2.64, "highest_NQR_line_MHz": 0.791}, "Pt1": {"Vzz_1e21_V_per_m2": -12.7, "asymmetry": 0.0, "Vzz_axis": "along c (towards a neighbouring Pt)"}, "Pt2": {"Vzz_1e21_V_per_m2": -11.7, "asymmetry": 0.0, "Vzz_axis": "along c (towards a neighbouring Pt)"}}}, "ground_state": {"method": "r²SCAN", "program": "dft", "energy_above_hull_meV_per_atom": 69, "magnetic_order": "none"}, "notes_on_the_results": {"notes": ["By Löwdin's projections in the DFT code, Pt1's d orbitals hold 9.42 electrons, and dxy + dx²−y² − (dxz + dyz)/2 − dz² is +0.12, with z along the axis of Vzz; Pt2's d orbitals hold 9.20 electrons, and dxy + dx²−y² − (dxz + dyz)/2 − dz² is +0.07, with z along the axis of Vzz. These counts move charge from anions to cations, so they compare only between sites with like neighbours, and to about 0.03 electron. A positive imbalance makes Vzz more positive, but uneven p orbitals, which aren't counted, often outweigh it.", "The gradient at Pt1 and Pt2 is what is left of large parts that cancel.", "At Y and Mg, a coarser mesh of k-points may change the gradient by up to a quarter, or by 0.04 × 10²¹ V/m² where it is small.", "We haven't compared a gradient at Pt1 and Pt2 with measurement, so the known error doesn't cover it."]}, "run_times": {"this_property": ["r²SCAN single point with electric field gradients (6 atoms, 3,888 k-points): 92 s on 4 vCPUs (Intel Xeon).", "r²SCAN single point with electric field gradients on a coarser k-mesh as a check (6 atoms, 1,690 k-points): 22 s on 4 vCPUs (Intel Xeon).", "r²SCAN single point (6 atoms, 800 k-points): 17 s on 4 vCPUs (AMD EPYC).", "Together these used 8.7 vCPU-minutes."]}}